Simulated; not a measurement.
{"formula": "Ca2AgAl4Si3", "space_group": "P-4m2", "property": "optical response and colour of a metal", "method": {"name": "r²SCAN", "program": "dft", "known_error": "In our tests on 21 metals, its reflectance near 633 nm missed the measured one by 4 percentage points in the median, but by 19 to 28 in copper, TiN and AuAl₂, and in an earlier test by 38 in VN."}, "notes": ["The spectrum is that of independent particles, without local fields or spin–orbit coupling. The free electrons' damping isn't calculated, but taken as 0.1 eV. The transitions between bands are smeared by 0.1 eV, and their lifetimes, which would smooth peaks and dips, are left out.", "A reflectance is a flat surface's at normal incidence, and the colour is that of its mirror reflection in daylight. They and ε are means over polarisations. The film is free-standing and has that mean ε, and the sunlight is AM1.5G. The sphere is far smaller than the wavelength, and a value for a range is a mean over photon energy. The dip is the lowest clear local minimum from 390 to 750 nm, and its place is only rough.", "The lowest plasmon is taken as the first energy at which ε₁ rises through zero with an ε₂ under 2, or under 5 if that zero is sharp. The strongest peak of energy loss can lie far higher. Over 8 eV ε₁ often grazes zero, so the plasmon can be many eV wide, and another zero could have counted. Its energy hasn't been tested against measurement."], "values": {"unscreened_plasma_energy_of_free_electrons_eV": 4.61, "least_unscreened_plasma_energy_over_polarisations_eV": 1.78, "polarisation_of_plasmon_and_onset": "across c", "lowest_plasmon_eV": 14.06, "interband_onset_eV": null, "reflectance_percent": {"450 nm": 58, "550 nm": 52, "633 nm": 56, "650 nm": 57}, "permittivity_at_633_nm": {"ε1": 0.93, "ε2": 21}, "dip_in_reflectance": {"wavelength_nm": 570, "reflectance_percent": 52}, "interband_ε2": {"0.5 eV": 49, "0.75 eV": 26, "1 eV": 20, "1.25 eV": 17, "1.5 eV": 24, "2 eV": 20, "3 eV": 19, "5 eV": 6.6}, "colour_CIELAB": {"L*": 78, "a*": 2, "b*": -4, "C*": 5}, "sunlight_absorbed_by_an_opaque_piece_percent": 39, "daylight_through_a_10_nm_film_percent": 21, "width_of_hyperbolic_range_eV": 0.71, "absorption_of_a_small_sphere_in_water_um2_per_um3": {"400 to 700 nm": 12, "700 to 1350 nm": 4.7}, "mean_interband_ε2_from_800_to_2500_nm": 24}, "structure": {"cell": {"a": 4.374, "c": 10.291}, "sites": [["Ca", "2g", 0, 0.5, 0.2409], ["Ag", "1a", 0, 0, 0], ["Al", "1c", 0.5, 0.5, 0.5], ["Al", "1d", 0, 0, 0.5], ["Al", "2g", 0, 0.5, 0.8699], ["Si", "1b", 0.5, 0.5, 0], ["Si", "2g", 0, 0.5, 0.6287]], "relaxed_in": "r²SCAN", "starting_structure": "a calculated one from the Alexandria database"}, "ground_state": {"method": "r²SCAN", "program": "dft", "energy_above_hull_meV_per_atom": 125, "magnetic_order": "none"}, "notes_on_the_results": {"notes": ["The free electrons' plasma energy is 4.61 eV (5.5 across c and 1.8 along c). The plasmon is given for light polarised across c, where the crystal conducts best. That polarisation's ε₁ first rises through zero at 2.15 eV, but with an ε₂ of 16 that is too damped to count as a plasmon. The lowest zero that is sharp, or has little loss, is the plasmon at 14.06 eV.", "Up to 8 eV, the mean ε₂ of the transitions between bands has a local peak of 24 at 1.6 eV. For light polarised across c, the ε₂ of the transitions between bands is already over 1 at 0.3 eV, the lowest energy that is looked at, so no onset is given. A clear window, in which it stays under 1 just above the plasmon, is looked for only where the plasmon lies under 5 eV.", "At 633 nm, by axis, ε is −4.0 + 16i across c and 11 + 29i along c.", "The absorption of a small sphere of it in water has no strong, clear peak between 0.5 and 5 eV, but rises to 69 μm² per μm³ by 5 eV. The sphere's plasmon needs ε₁ near −3.5 and a small ε₂.", "From 0.41 eV to 1.12 eV the crystal is hyperbolic: ε₁ is negative for one polarisation and positive for another, and in both larger in size than ε₂. The loss matters least at 0.66 eV, where ε is −82 + 48i across c and 26 + 16i along c. Its lower end is set by the positive ε₁, and just beyond it ε is 15 + 16i along c. Its upper end is set by the negative ε₁, and just beyond it ε is −19 + 19i across c."]}, "run_times": {"this_property": ["r²SCAN single point with independent-particle optics (10 atoms, 294 k-points, 147-point k-mesh for the optics, 100 bands, k·p interpolation between the k-points): 99 s on 4 vCPUs (Intel Xeon)."]}}